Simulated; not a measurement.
{"formula": "Ag2MgNpS4", "space_group": "P2/m", "property": "magnetic ground state among collinear orders", "method": {"name": "r²SCAN", "program": "dft", "known_error": "On compounds of Ce, Yb and the actinides in our tests, it told rightly whether a magnet has a net moment or is an antiferromagnet in 29 of 41, and gave moments to 30 of 43 that have no magnetic order."}, "notes": ["The moments are spins alone, and a site's is that within a sphere whose radius is about 0.4 of its atom's shortest bond.", "A label such as S1 counts that element's sites, in the structure's order.", "The values with spin–orbit coupling rest on a further run, with no atom moved and the spins started along c. All the others leave it out. A small change in an actinide's spin doesn't show that the coupling matters little.", "A partly filled 5f shell has several states in r²SCAN, and a calculation can end in one that is up to 0.1 eV per atom above the lowest, with another gap and another ranking of the magnetic orders.", "The moments on neptunium are the spins alone, without the orbital moment, which opposes the spin and is usually as large or larger. The real moments on neptunium, and their order, may be quite different, or they may vanish.", "The fillings of the 5f orbitals in these states weren't compared, so some of the difference between them may not be a coupling of the spins.", "r²SCAN puts the filled 5f levels of neptunium too high and the empty ones too low, so the real gap may be much wider than r²SCAN's."], "caution": "Some of these results are doubtful; see the notes after them.", "structure": {"cell": {"a": 6.525, "b": 3.964, "c": 6.65, "beta": 109.03}, "sites": [["Ag", "1a", 0, 0, 0], ["Ag", "1f", 0, 0.5, 0.5], ["Mg", "1e", 0.5, 0.5, 0], ["Np", "1g", 0.5, 0, 0.5], ["S", "2m", 0.2681, 0, 0.765], ["S", "2n", 0.2615, 0.5, 0.2496]], "relaxed_in": "r²SCAN", "starting_structure": "a calculated one from the Alexandria database"}, "values": {"magnetic_order": "antiferromagnetic", "kind_of_order_is_decided_in_this_method": true, "net_moment_μB_per_formula_unit": 0.0, "site_moments_μB": {"Np": [2.96, -2.96], "S1": [0.04, -0.04]}, "with_spin_orbit": {"sizes_of_spin_moments_μB": {"Np": 2.8}}, "without_it_on_the_same_k_points": {"sizes_of_spin_moments_μB": {"Np": 2.96}}, "list_of_orders": [{"order": "the ground state's order (spins opposed in all of the Np–Np pairs at 3.96 Å, all at 6.50 Å and none at 6.69 Å)", "energy_meV_per_magnetic_atom": -117}, {"order": "spins opposed in none of the Np–Np pairs at 3.96 Å, all at 6.50 Å and all at 6.69 Å", "energy_meV_per_magnetic_atom": -65}, {"order": "spins opposed in none of the Np–Np pairs at 3.96 Å, all at 6.50 Å and none at 6.69 Å", "energy_meV_per_magnetic_atom": -2.4}, {"order": "spins opposed in none of the Np–Np pairs at 3.96 Å, none at 6.50 Å and all at 6.69 Å", "energy_meV_per_magnetic_atom": -1.5}, {"order": "parallel spins", "energy_meV_per_magnetic_atom": 0}]}, "ground_state": {"method": "r²SCAN", "program": "dft", "energy_above_hull_meV_per_atom": 43}, "notes_on_the_results": {"notes": ["By their coarse meshes of k-points, the list's energies can be several meV off.", "Spins are opposed in all of the Np–Np pairs at 3.96 Å. The spins form alternating (110) layers, 3.3 Å apart.", "This is the lowest state found from nine collinear starts. The list's distances and energies, per Np, are from rougher runs with fewer k-points, on the structure relaxed from parallel spins. With the two compared states relaxed and with the full k-points, this state lies 122 meV per Np below parallel spins. The list leaves out further states, from +18.5 up."]}}